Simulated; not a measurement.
{"formula": "Ca2FeIr4Si3", "space_group": "P-4m2", "property": "Bader charges", "method": {"name": "r²SCAN, with Bader's analysis of the density", "program": "our DFT code", "known_error": "In our tests on over 100 crystals, our DFT code's and VASP's mean charges of an element differed by 0.01 e in the median, and by about 0.3 e at most, in perchlorates, where our DFT code's match a calculation with all the electrons."}, "notes": ["Sites are numbered by element in the order of the structure's list, and are given only where an element's atoms differ by 0.05 e or more.", "A Bader charge is not an oxidation state: in a salt it's usually smaller, and in an alloy it also counts how the atoms share the space.", "Our own script averages the atoms' charges, and gives any maximum of the density on a bond between two like atoms of a non-metal or metalloid to those atoms.", "Electrons between the atoms, as in an electride, count as an atom's unless the density has a maximum there.", "The values leave out spin–orbit coupling.", "The remaining notes are on the crystal's structure and ground state.", "r²SCAN can give a metal moments that are too large, or that the real one lacks, and can choose the wrong order."], "values": {"mean_charges_e": {"Ca": 1.43, "Fe": 0.58, "Ir": -1.7, "Si": 1.12}, "charges_of_unlike_sites_e": {"Ir1": -1.52, "Ir2": -1.52, "Ir3": -1.88, "Si1": 1.02, "Si2": 1.17}, "mean_basin_volumes_Å3": {"Ca": 12.4, "Fe": 11.8, "Ir": 24.4, "Si": 11.2}}, "structure": {"cell": {"a": 4.115, "c": 9.905}, "sites": [["Ca", "2g", 0, 0.5, 0.2516], ["Fe", "1a", 0, 0, 0], ["Ir", "1c", 0.5, 0.5, 0.5], ["Ir", "1d", 0, 0, 0.5], ["Ir", "2g", 0, 0.5, 0.8688], ["Si", "1b", 0.5, 0.5, 0], ["Si", "2g", 0, 0.5, 0.6265]], "relaxed_in": "r²SCAN", "starting_structure": "a calculated one from the Alexandria database"}, "ground_state": {"method": "r²SCAN", "program": "our DFT code", "energy_above_hull_meV_per_atom": 0, "magnetic_order": "antiferromagnetic"}, "run_times": {"this_property": ["Our DFT code, r²SCAN single point with Bader charges (20 atoms, 288 k-points, spin-polarised): 83 s on 16 vCPUs (AMD EPYC)."]}}